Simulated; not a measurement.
{"formula": "Mg14ZnBi", "space_group": "Amm2", "property": "orbital make-up of the electronic states", "method": {"name": "r²SCAN, with Löwdin's projections of the states", "program": "our DFT code", "known_error": "In our tests on 61 crystals, our DFT code and VASP agreed within 0.05 eV on a centre and 1 point on a share nine times in ten, but another choice of orbitals often changes a share by 10 to 60% of itself, and typically moves a centre by 0.1 eV, or by 0.3 for an early metal's d and 0.7 for a metal's p."}, "notes": ["Our DFT code projects the states on free atoms' orbitals, made orthogonal by Löwdin's method, and our own script averages over energy, so counts and shares are approximate.", "A shell's centre is the mean energy of the middle 80% of its filled states, over all its element's atoms, and its marks are the means around their 10% and 90% points. Its count includes its share of the bonds, so a formally empty shell has one too.", "In our tests against measurement (in arXiv:1505.05245 and arXiv:2007.11150), r²SCAN put the d states of Zn and Cd 1.6 to 3.2 eV too high.", "Energies are from the Fermi level, and states are counted down to −17 eV. A shell may have gaps between its marks, so its centre is a mean and needn't be a level. Weight in a distant band can pull a mark far out, and the centre too.", "Densities of states are of both spins, and are converged to about 5%, except beside narrow peaks and in dips. Those at the Fermi level are averaged over about 0.1 eV, so beside a steep edge they take in its tail.", "These states are calculated without spin–orbit coupling, which would split Bi 6p."], "caution": "Some of these results are doubtful; see the notes after them.", "values": {"filled_shells": {"Zn 3d": {"electrons_per_atom": 10.0, "centre_eV": -7.38, "lower_mark_eV": -7.4, "upper_mark_eV": -7.3}, "Bi 6s": {"electrons_per_atom": 2.0, "centre_eV": -11.5, "lower_mark_eV": -11.9, "upper_mark_eV": -6.3}, "Bi 6p": {"electrons_per_atom": 4.6, "centre_eV": -3.39, "lower_mark_eV": -5.8, "upper_mark_eV": -0.9}}, "states_at_the_fermi_level_per_eV_per_atom": 0.37, "mean_states_per_eV_per_atom_in_ranges_from_the_fermi_level": {"−1.5 to 0 eV": 0.36, "−0.3 to 0 eV": 0.38, "0 to 0.3 eV": 0.34, "0 to 1.5 eV": 0.41}, "shares_at_the_fermi_level_percent": {"Bi 6p": 7, "the rest": 93}, "states_at_the_fermi_level_per_eV_per_atom_of_its_element": {"Zn 3d": 0.005, "Bi 6s": 0.014, "Bi 6p": 0.4}}, "structure": {"cell": {"a": 10.222, "b": 6.451, "c": 10.899}, "sites": [["Mg", "2a", 0, 0, 0], ["Mg", "2a", 0, 0, 0.4987], ["Mg", "4c", 0.2452, 0, 0.6713], ["Mg", "4c", 0.2545, 0, 0.1686], ["Mg", "4d", 0, 0.2485, 0.2511], ["Mg", "4e", 0.5, 0.2486, 0.749], ["Mg", "8f", 0.2547, 0.2418, 0.92], ["Zn", "2b", 0.5, 0, 0.0069], ["Bi", "2b", 0.5, 0, 0.501]], "relaxed_in": "r²SCAN", "starting_structure": "a calculated one from the Alexandria database"}, "ground_state": {"method": "r²SCAN", "program": "our DFT code", "energy_above_hull_meV_per_atom": 64, "magnetic_order": "none"}, "notes_on_the_results": {"notes": ["Within 1.5 eV of the Fermi level the density of states, per eV and atom and averaged over about 0.1 eV, is highest (0.47) at the upper end of that range. Within 1.5 eV of the Fermi level it is lowest (0.32) at −0.95 eV.", "The rest of the states lies in shells that aren't named, such as most elements' outer s, or in no orbital, as between the atoms. At the Fermi level it is so large that the named shells are a poor description. Most metals' empty p shells aren't projected on, so their neighbours' counts and shares take in part of that weight.", "The remaining notes are on the crystal's structure and ground state.", "Another structure of this formula, one from the Materials Project in space group P-6m2, lies 9 meV per atom below the crystal."]}, "run_times": {"this_property": ["Our DFT code, r²SCAN single point with density of states (16 atoms, 196 k-points, 1,008-point k-mesh for the density of states): 73 s on 16 vCPUs (AMD EPYC)."]}}